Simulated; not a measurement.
{"formula": "Gd6Ni2Sn", "space_group": "Immm", "property": "Mössbauer parameters", "of": {"nucleus": "119Sn"}, "method": {"name": "r²SCAN", "program": "dft", "known_error": "In our tests its isomer shifts missed 27 measured ones by 0.12 mm/s on average, and its splittings were typically a quarter off, and too large for tin(II)."}, "notes": ["The parameters are for atoms at rest. Velocities are for the γ ray of 23.87 keV. The splitting has the sign of eQVzz, for the excited level's tabulated quadrupole moment Q of −132 mb (Stone, IAEA, INDC(NDS)-0833, 2021). A site's number counts its element's sites in the structure's order.", "The hyperfine field rests on the calculated magnetic order, leaves out its orbital and dipolar parts, and isn't given as a value. At Sb in Pd₂MnSb it was 15% too large (Phys. Rev. C 13, OSTI 7362589).", "The isomer shift is against CaSnO₃ or SnO₂, from the density at the nucleus by a straight line that is fitted to the measured shifts of 27 sites. How well it ranks similar crystals hasn't been tested.", "Spin–orbit coupling is left out, which can move the gradients at and beside Gd and Sn. In our tests it moved some heavy elements' by next to nothing, and Bi's in Bi₂Se₃ by over half.", "The gradients are those of the magnetic state, whose order, uneven filling of the orbitals or slight distortion can give a site a gradient or an asymmetry that the structure's symmetry forbids.", "The remaining notes are on the crystal's structure and ground state.", "r²SCAN can choose the wrong magnetic order in a metal."], "structure": {"cell": {"a": 9.318, "b": 9.632, "c": 10.489}, "sites": [["Gd", "8l", 0, 0.3009, 0.2329], ["Gd", "8m", 0.1894, 0, 0.1718], ["Gd", "8n", 0.2971, 0.3132, 0], ["Ni", "4g", 0, 0.1496, 0], ["Ni", "4i", 0, 0, 0.3794], ["Sn", "2b", 0, 0.5, 0.5], ["Sn", "2d", 0.5, 0, 0.5]], "relaxed_in": "r²SCAN", "starting_structure": "a calculated one from the Open Quantum Materials Database"}, "values": {"sites": {"Sn1": {"isomer_shift_mm_per_s": 1.69, "quadrupole_splitting_mm_per_s": 0.2, "Vzz_1e21_V_per_m2": -2.39, "asymmetry": 0.17, "Vzz_axis": "along a", "contact_hyperfine_field_T": null}, "Sn2": {"isomer_shift_mm_per_s": 1.97, "quadrupole_splitting_mm_per_s": 0.65, "Vzz_1e21_V_per_m2": -7.59, "asymmetry": 0.44, "Vzz_axis": "along c", "contact_hyperfine_field_T": null}}, "mean_isomer_shift_mm_per_s": 1.83}, "ground_state": {"method": "r²SCAN", "program": "dft", "energy_above_hull_meV_per_atom": 37, "magnetic_order": "antiferromagnetic"}, "notes_on_the_results": {"notes": ["At Sn1 the calculation gives a contact hyperfine field of size 28.0 T.", "At Sn2 the calculation gives a contact hyperfine field of size 10.5 T.", "By Löwdin's projections, Sn1's valence shell holds 1.36 s and 3.22 p electrons, of which the p orbital along the axis of Vzz holds 1.09 electrons, and the two across it 1.07 each on average; Sn2's valence shell holds 1.38 s and 3.15 p electrons, of which the p orbital along the axis of Vzz holds 1.09 electrons, and the two across it 1.03 each on average. These counts move charge from anions to cations, so they compare only between sites with like neighbours, and to about 0.03 electron. In our tests an imbalance of under 0.2 electron followed the gradient poorly. In a few test crystals an s electron was worth about +3.6 mm/s of shift, and a p electron −0.4."]}, "run_times": {"this_property": ["r²SCAN single point with electric field gradients, 2 runs (36 atoms, spin-polarised): 1.9 min (54 k-points) and 7.2 min (120 k-points) on 16 vCPUs (AMD EPYC).", "r²SCAN single point (36 atoms, 96 k-points, spin-polarised): 6.4 min on 16 vCPUs (AMD EPYC).", "Together these used 4.1 vCPU-hours."]}}